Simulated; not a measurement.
{"material": "AlN with Nd on 16.7% of the cation sites, stress-free", "series": ["AlN with 8 X on cation sites, in a cell of 48 formula units, stress-free: the element X changes", "AlN with n Nd on cation sites, in a cell of 48 formula units, stress-free: the number n changes"], "method": "Plane-wave PAW DFT in our DFT code, with static nuclei, in a neutral periodic cell of 48 formula units, Al40Nd8N48. Structures were searched with the learned potential PET-MAD, which also proposed the steps, and relaxed on r²SCAN+rVV10's forces at the k-point (¼, ¼, ¼). Values in r²SCAN, PBEsol and LDA are each relaxed again in that functional, on its own lattice, and HSE06's are single points on the r²SCAN+rVV10 structures. Energies, gaps and charges are taken on four k-points that include Γ, after a search for lower electronic states, which also tries spin in the main method, and in the others if the gap is narrow. A gap is between the last filled and the first empty level there, a defect's included. The smooth cutoff is centred at 570 eV, or 510 eV in HSE06. The cell's size and c/a are free, and it keeps its hexagonal shape. The cations are in one fixed quasi-random arrangement. The 4f shell of Nd is held in the core. Coordinations are Hoppe's effective ones, with their weighted bond lengths. The dopants' and vacancies' sites aren't searched again in the reversed state, so it can differ in energy. Uniform reversal is a climbing elastic band on which the columns of atoms along c are held in step. The atoms are otherwise free. A barrier is its top over the starting state. That top wasn't tested for a second unstable direction, so a lower way may lie beside it. The polarisation is half the charge that a reversal moves along c, by Berry phases. Those phases, and the images' and the reversed state's energies, are at (¼, ¼, ¼). The steepest slope is the field along c at which the band's own path would run downhill throughout. Nothing is relaxed in a field, so it only estimates the intrinsic coercive field. Real films switch by nuclei and moving walls, at lower fields. The free path holds no atoms, and its barrier depends on the cell's size. It was searched with PET-MAD, on which its way between the saddles rests. The other methods have only the saddle that is highest in the main one.", "known_errors": ["The checks against measurements give mean differences, for r²SCAN+rVV10 unless another method is named. Our marks were set beforehand. A value's is in brackets, and changes between compositions or stresses have to be within 50% of their size, with 80% going the right way.", "The polarisation, against the remanent one of AlScN, AlBN, AlYN, AlGdN, GaScN and ZnMgO films: 7% off on 15 values (mark 10%); the changes are 37% off; 6 of 6 go the right way. This met our marks.", "The steepest slope of a uniform reversal's energy against its polarisation, in stress-free cells, against alloy films' coercive fields: 4.0 times as large on 9 values (mark 50%). This missed our marks. In clamped AlScN it's 6 times. Films switch by nuclei and moving walls.", "That slope's relative changes, against those of coercive fields: the changes are 39% off; 12 of 14 go the right way. This met our marks.", "Barriers have no measured values. Other dopants weren't checked, nor the effects of vacancies.", "VASP's r²SCAN+rVV10 differs by 1% on 6 barriers (of 228 meV per formula unit on average).", "In undoped crystals, on 24 barriers (of 409 meV per formula unit on average), the differences from the RPA are 3% for r²SCAN+rVV10, 4% for r²SCAN, 8% for PBEsol, 4% for LDA and 2% for HSE06.", "The free path is searched twice, the second time harder, and the lower sound one is kept. ", "Our DFT code warns that the Berry phases' mesh is coarse, but 2×2×4 k-points changed 7 polarisations by 0.2% at most.", "Another quasi-random arrangement of the dopants changed 12 uniform barriers by 4% on average, and 19 meV per formula unit at most."], "doubts": ["Some of these results are doubtful; see the notes after them."], "starting_state": {"r²SCAN+rVV10": {"a_A": 3.237, "c_A": 5.155, "c_over_a": 1.592, "mean_u": 0.3835, "least_and_most_buckling_of_a_column_A": [0.14, 0.75], "volume_per_cation_site_A3": 23.39, "by_element": {"Al": {"coordination": 3.9, "bond_A": 1.912, "bader_charge_e": 2.48}, "Nd": {"coordination": 4.1, "bond_A": 2.293, "bader_charge_e": 1.85}, "N": {"coordination": 3.5, "bond_A": 1.924, "bader_charge_e": -2.38}}}, "gap_eV": {"r²SCAN+rVV10": 3.34, "HSE06": 4.08}}, "uniform_reversal": {"by the layered hexagonal structure": {"motion": "Each buckled layer flattens, and buckles the other way.", "barrier_meV_per_formula_unit": {"r²SCAN+rVV10": 302.1, "r²SCAN": 308.1, "PBEsol": 250.5, "LDA": 255.7, "HSE06": 291.8}, "polarisation_uC_per_cm2": {"r²SCAN+rVV10": 122.0, "r²SCAN": 121.6, "PBEsol": 120.6, "LDA": 122.7}, "steepest_slope_as_a_field_there_and_back_MV_per_cm": {"r²SCAN+rVV10": [36.9, 33.2], "r²SCAN": [37.1, 33.4], "PBEsol": [31.5, 28.2], "LDA": [32.7, 29.2]}, "reversed_state's_energy_meV_per_formula_unit": {"r²SCAN+rVV10": 10.5, "r²SCAN": 10.2, "PBEsol": 9.4, "LDA": 10.1}, "r²SCAN+rVV10": {"anions'_mean_travel_against_the_cations_A": 1.2, "effective_charge_of_an_anion_over_that_travel_e": -2.97, "images": {"charge_switched_uC_per_cm2": [0.0, 4.7, 12.1, 26.9, 49.9, 82.3, 120.5, 159.0, 192.2, 216.0, 231.5, 239.2, 243.9], "energy_meV_per_formula_unit": [0.0, 20.3, 60.7, 125.7, 204.0, 272.8, 302.0, 273.7, 207.8, 131.6, 67.2, 30.3, 10.5], "largest_force_left_eV_per_A": 0.06}}, "top": {"r²SCAN+rVV10": {"a_A": 3.424, "c_A": 4.48, "c_over_a": 1.309, "mean_u": 0.4986, "least_and_most_buckling_of_a_column_A": [-0.02, 0.02], "volume_per_cation_site_A3": 22.74, "by_element": {"Al": {"coordination": 4.0, "bond_A": 1.941, "bader_charge_e": 2.5}, "Nd": {"coordination": 4.7, "bond_A": 2.318, "bader_charge_e": 1.86}, "N": {"coordination": 3.6, "bond_A": 1.952, "bader_charge_e": -2.39}}}, "gap_eV": {"r²SCAN+rVV10": 2.36, "HSE06": 3.02}}}}, "lowest_free_path_found": {"search": "PET-MAD relaxed 10 paths, towards 1 reversed state. The one that was kept, by its r²SCAN+rVV10 top, began as the route by the layered hexagonal structure, taken by single columns. It has 19 high summits in PET-MAD, of which r²SCAN+rVV10 refined 3.", "barrier_meV_per_formula_unit": {"r²SCAN+rVV10": 64.0, "r²SCAN": 56.9, "PBEsol": 69.2, "LDA": 72.5, "HSE06": 56.7}, "r²SCAN+rVV10": {"barrier_eV_per_cell": 3.07, "barrier_over_the_lowest_uniform_one": 0.21, "columns_at_the_top": {"under a fifth of the way": 10, "on their way": 1, "over four fifths of the way": 13}}, "top": {"r²SCAN+rVV10": {"a_A": 3.24, "c_A": 5.312, "c_over_a": 1.639, "mean_u": 0.506, "least_and_most_buckling_of_a_column_A": [-0.78, 0.84], "volume_per_cation_site_A3": 24.15, "by_element": {"Al": {"coordination": 3.9, "bond_A": 1.897, "bader_charge_e": 2.49}, "Nd": {"coordination": 4.2, "bond_A": 2.339, "bader_charge_e": 1.89}, "N": {"coordination": 3.4, "bond_A": 1.905, "bader_charge_e": -2.39}}}, "gap_eV": {"r²SCAN+rVV10": 3.02, "HSE06": 3.74}}}, "changes": {"from": "AlN, stress-free", "the barrier to uniform reversal by the layered hexagonal structure, in meV per formula unit": {"r²SCAN+rVV10": 75.9, "r²SCAN": 73.3, "PBEsol": 56.0, "LDA": 61.6, "HSE06": 68.2, "methods_agree_on_the_sign": "yes"}, "the barrier on the lowest free path found, in meV per formula unit": {"r²SCAN+rVV10": -31.0, "r²SCAN": -34.5, "PBEsol": -23.3, "LDA": -23.5, "HSE06": -35.3, "methods_agree_on_the_sign": "yes"}, "the polarisation that reverses by the layered hexagonal structure, in μC/cm²": {"r²SCAN+rVV10": -13.0, "r²SCAN": -13.1, "PBEsol": -13.2, "LDA": -13.3, "methods_agree_on_the_sign": "yes"}}, "r²SCAN+rVV10_structure_at_the_top_by_the_layered_hexagonal_structure": {"cell_A": [[10.272, 0.0, 0.0], [0.0, 11.861, 0.0], [0.0, 0.0, 8.961]], "fractional_positions": {"Al": "0.9984 0.0151 0.9678; 0.1564 0.2451 0.9693; 0.9961 0.1647 0.2253; 0.1666 0.4081 0.1960; 0.9962 0.0070 0.4757; 0.1579 0.2523 0.4718; 0.9964 0.1686 0.7170; 0.1590 0.4032 0.7417; 0.0052 0.5027 0.9491; 0.0786 0.7984 0.9696; 0.0008 0.6740 0.2192; 0.1572 0.9337 0.2000; 0.0035 0.5041 0.4962; 0.1497 0.7622 0.4741; 0.9879 0.6717 0.7267; 0.1537 0.9325 0.7416; 0.3313 0.0028 0.9695; 0.5096 0.2370 0.9890; 0.3269 0.1738 0.2000; 0.5103 0.3971 0.2115; 0.5048 0.2418 0.4503; 0.3296 0.1654 0.7426; 0.3473 0.4745 0.9754; 0.5088 0.7512 0.9498; 0.4968 0.9280 0.2218; 0.4948 0.7584 0.4957; 0.5053 0.9216 0.7217; 0.8314 0.2520 0.9557; 0.6748 0.1574 0.2395; 0.6739 0.9948 0.4738; 0.8347 0.2486 0.4863; 0.6697 0.1558 0.7026; 0.8408 0.4206 0.7229; 0.6735 0.4988 0.9630; 0.8331 0.7441 0.9638; 0.8497 0.9152 0.2508; 0.6762 0.4984 0.4778; 0.8383 0.7483 0.4808; 0.6727 0.6722 0.7187; 0.8449 0.9143 0.6942", "Nd": "0.3264 0.0083 0.4728; 0.5143 0.3951 0.7225; 0.3071 0.6683 0.1966; 0.3285 0.4897 0.4617; 0.3064 0.6711 0.7485; 0.6888 0.9890 0.9723; 0.8555 0.4158 0.2218; 0.6551 0.6744 0.2240", "N": "0.9970 0.0097 0.2252; 0.1542 0.2458 0.2038; 0.0010 0.1678 0.4792; 0.1359 0.4034 0.4715; 0.9933 0.0098 0.7168; 0.1621 0.2418 0.7356; 0.9882 0.1706 0.9620; 0.1584 0.4091 0.9662; 0.0446 0.5244 0.2189; 0.1277 0.7806 0.1807; 0.0045 0.6662 0.4851; 0.1374 0.9134 0.4698; 0.0079 0.5037 0.7254; 0.1206 0.7792 0.7613; 0.9802 0.6587 0.9596; 0.1591 0.9468 0.9714; 0.3306 0.0086 0.2014; 0.5064 0.2308 0.2193; 0.3277 0.2022 0.4634; 0.5347 0.3994 0.4486; 0.3247 0.0017 0.7403; 0.5011 0.2065 0.7163; 0.3337 0.1721 0.9765; 0.5140 0.3966 0.9821; 0.3382 0.4572 0.1981; 0.4799 0.7793 0.2240; 0.3174 0.6969 0.4783; 0.5186 0.9146 0.4843; 0.3162 0.4750 0.7374; 0.5139 0.7608 0.7197; 0.3946 0.6302 0.9719; 0.4842 0.9115 0.9579; 0.6730 0.9933 0.2406; 0.8340 0.2285 0.2309; 0.6708 0.1607 0.4704; 0.8392 0.4220 0.4933; 0.6818 0.9950 0.7046; 0.8292 0.2504 0.7086; 0.6751 0.1774 0.9697; 0.8445 0.4137 0.9505; 0.6567 0.4866 0.2013; 0.8518 0.7583 0.2426; 0.6606 0.6614 0.4901; 0.8402 0.9181 0.4723; 0.6921 0.5134 0.7369; 0.8318 0.7545 0.7000; 0.6738 0.6773 0.9510; 0.8891 0.8903 0.9710"}}, "notes_on_the_results": {"doubts": ["The free path's top lies at 1.65 eV a cell in PET-MAD and 3.07 in r²SCAN+rVV10, where an atom has moved 0.11 Å from the path. So the search is a poor guide here, and it wasn't tested that this saddle still joins the two states."]}, "run_times": ["one route's r²SCAN+rVV10 relaxations and elastic bands in our DFT code, with starts and steps from PET-MAD (96 atoms): 2,113 s on 8 vCPUs (Intel Xeon).", "a search for paths with PET-MAD, and its r²SCAN+rVV10 saddles in our DFT code, 2 runs (96 atoms): 2,926 to 5,110 s each on 16 vCPUs (AMD EPYC).", "r²SCAN+rVV10 single points in our DFT code, with a search for lower electronic states and Bader charges (96 atoms): 762 s on 8 vCPUs (AMD EPYC).", "the phases, bands and saddle relaxed again in r²SCAN, in our DFT code, with steps from PET-MAD (96 atoms): 440 s on 8 vCPUs (AMD EPYC).", "r²SCAN single points in our DFT code, with a search for lower electronic states (96 atoms): 168 s on 8 vCPUs (AMD EPYC).", "the phases, bands and saddle relaxed again in PBEsol, in our DFT code, with steps from PET-MAD (96 atoms): 380 s on 8 vCPUs (AMD EPYC).", "PBEsol single points in our DFT code, with a search for lower electronic states (96 atoms): 128 s on 8 vCPUs (AMD EPYC).", "the phases, bands and saddle relaxed again in LDA, in our DFT code, with steps from PET-MAD (96 atoms): 670 s on 8 vCPUs (Intel Xeon).", "LDA single points in our DFT code, with a search for lower electronic states (96 atoms): 168 s on 8 vCPUs (AMD EPYC).", "HSE06 single points in our DFT code, with a search for lower electronic states (96 atoms): 29 s on one H100.", "r²SCAN+rVV10 single points in our DFT code, with a search for lower electronic states and Berry phases (96 atoms): 343 s on 8 vCPUs (Intel Xeon).", "r²SCAN single points in our DFT code, with a search for lower electronic states and Berry phases (96 atoms): 217 s on 8 vCPUs (AMD EPYC).", "PBEsol single points in our DFT code, with a search for lower electronic states and Berry phases (96 atoms): 197 s on 8 vCPUs (AMD EPYC).", "LDA single points in our DFT code, with a search for lower electronic states and Berry phases (96 atoms): 292 s on 8 vCPUs (Intel Xeon)."]}